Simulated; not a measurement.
{"material": "amorphous MgAl₂O₄", "defect": "interstitial Cl", "method": "These results are calculated by density functional theory, in the hybrid HSE06 unless a key names another functional. The film is modelled by 6 periodic cells, with no surface, which were chosen from 8 for a low energy and a wide gap. First the learned potential PET-MAD-S 1.6 quenched them from the melt at about 60 K/ps, with springs to keep hot anions from pairing. r²SCAN then aged each by keeping whichever of over 100 local disturbances lowered it, and r²SCAN+rVV10 relaxed it to zero stress. Plain r²SCAN then relaxed its atoms once more. Each site is a random hollow of a cell. The film only relaxes about the defect, and isn't melted or annealed with it, so an impurity that was there during growth may be bonded otherwise. The search can move the defect by a bond or more, and to another place at each charge. Our plane-wave PAW DFT code relaxed each charge at fixed volume and spin, first in r²SCAN (500 eV) from distorted starts and from the neighbouring charges' structures, and then in HSE06 (450 eV) from the best of those, at the k-point (¼, ¼, ¼), with Γ too for the band edges. Spin–orbit coupling and zero-point motion are left out. Charged cells have Kumagai and Oba's correction, and vertical levels that of Gake et al., both in our own code, with the film's dielectric constants from perturbation theory in r²SCAN, at Γ in one to three of its cells.", "known_error": "In our tests, mostly on vacancies, H and main-group guests in oxides and nitrides, a site's thermodynamic level in HSE06 moved by 0.05 eV in VASP at the same structures (root mean square), by 0.2 in a cell four times as large, and by 0.2 with 60% more starts, which moved a mean of six sites by 0.1. Most hardly moved, and a few by 1 eV or more. Those starts moved HSE06's vertical levels by 0.4 eV, and formation energies in both HSE06 and r²SCAN by 0.2, apart from two sites in Si₃N₄. Where we compared them, HSE06's gaps of such cells lay from about 1.5 eV under measured ones (SiO₂ and AlN) to about 1 over (Nb₂O₅), so whether a level near an edge is in a real film's gap isn't settled.", "check_against_measurements": "In HSE06, eleven vertical levels in amorphous oxides were 0.9 eV from measured absorption, photoemission and detrapping energies (root mean square), which misses our bar of 0.6, though an absorption also has the attraction that these leave out. The error in a change was 1.2 eV, against 2.1 for predicting none. HSE06's thermodynamic levels in two silicate glasses failed against redox potentials in melts: under 80% of pairs were in order, and changes were worse than predicting none. A melt compensates each charge and these cells don't, and the errors follow the defect's charge, by about 1 eV for each unit.", "definitions": "A level is the Fermi level at which two relaxed charges are equal in energy, whatever barrier lies between them. A vertical level keeps the atoms of its first charge, and has no attraction between electron and hole. Each method's edges are its own highest filled and lowest empty levels of the same cell with nothing added. They can be tail states, and they and the film's own traps can lie on the miscoordinated atoms that a fast quench leaves. U is the level at which a charge gains an electron less that at which it loses one. It is given only at sites where every carrier is on or beside the defect, so its mean needn't be the difference of the mean levels. A carrier counts as spread if under about half of it lies in a sphere of 15 atoms' volume. So small a cell can't hold a shallow, hydrogen-like state. A state with no unpaired electron is spin-restricted. Each method has its own state of each charge, which is the lowest that it found, except that one with a spread carrier has to be 0.7 eV lower to count, and one with a carrier trapped elsewhere 0.5 eV. Charges that weren't tried can be lower, as the film itself can trap further carriers. A bond is any contact within 0.45 Å of the covalent radii's sum that no third atom bridges at over 80°. Formation energies have the Fermi level at the method's own valence edge, and exchange atoms with Cl₂ molecules. They leave out what the glass itself gained, where undoing the defect shows a gain. An atom's spin or share is that in its Voronoi cell.", "charges_tried": ["+1", "0", "−1"], "site": "1 of 6", "place_angstrom": [1.5, 5.94, 0.87], "the_host_cells_atoms_by_number_of_bonds_in_r2scan": {"Al": {"4": 15, "5": 14, "6": 1}, "Mg": {"4": 8, "5": 6, "6": 1}, "O": {"2": 1, "3": 34, "4": 25}}, "structure_before_relaxing_made_from_the_r2scan_host": {"lattice_angstrom": [[10.447, 0.019, -0.04], [0.021, 10.266, 0.181], [-0.04, 0.179, 10.483]], "positions_angstrom": {"Al1": [1.26, 9.81, 3.85], "Al2": [0.5, 5.47, 6.06], "Al3": [0.88, 9.59, 0.73], "Al4": [9.5, 1.02, 5.87], "Al5": [7.28, 7.59, 9.92], "Al6": [8.82, 6.41, 8.09], "Al7": [5.81, 3.59, 3.94], "Al8": [3.01, 1.25, 1.59], "Al9": [2.69, 9.31, 6.82], "Al10": [2.61, 4.46, 4.42], "Al11": [8.78, 2.96, 1.05], "Al12": [8.59, 1.31, 3.38], "Al13": [6.08, 1.05, 8.55], "Al14": [-0.02, 8.35, 6.32], "Al15": [10.11, 1.51, 8.99], "Al16": [6.67, 5.59, 6.21], "Al17": [2.53, 4.34, 1.5], "Al18": [4.44, 6.99, 9.82], "Al19": [10.18, 4.74, 2.85], "Al20": [4.85, 5.85, 2.76], "Al21": [2.59, 7.57, 1.63], "Al22": [6.97, 7.8, 2.28], "Al23": [10.04, 7.88, 3.13], "Al24": [8.16, 9.79, 7.99], "Al25": [4.93, 3.29, 6.98], "Al26": [8.31, 9.95, 0.69], "Al27": [6.52, 5.01, 0.51], "Al28": [3.02, 1.26, 8.93], "Al29": [1.56, 2.87, 6.96], "Al30": [5.95, 0.3, 2.87], "Mg31": [8.68, 3.75, 5.47], "Mg32": [3.55, 6.3, 6.71], "Mg33": [9.9, 6.55, 0.6], "Mg34": [7.75, 8.5, 5.01], "Mg35": [5.0, 9.57, 0.45], "Mg36": [0.29, 4.43, 9.39], "Mg37": [1.4, 7.34, 9.02], "Mg38": [5.56, 8.5, 7.25], "Mg39": [3.33, 4.59, 9.17], "Mg40": [4.09, 8.54, 4.29], "Mg41": [5.49, 2.54, 1.22], "Mg42": [0.75, 2.35, 4.04], "Mg43": [7.63, 3.83, 8.84], "Mg44": [6.4, 1.0, 5.35], "Mg45": [3.48, 1.31, 4.71], "O46": [8.1, 4.94, 7.19], "O47": [8.33, 7.61, 3.38], "O48": [6.29, 2.11, 3.04], "O49": [1.29, 7.9, 0.38], "O50": [3.16, 6.56, 8.63], "O51": [5.9, 4.55, 2.19], "O52": [6.51, 10.25, 7.29], "O53": [3.9, 7.97, 0.52], "O54": [0.26, 6.43, 2.46], "O55": [2.41, 2.96, 5.32], "O56": [3.41, 2.98, 7.92], "O57": [8.26, 8.09, 8.47], "O58": [1.31, 1.8, 8.44], "O59": [5.7, 8.05, 9.17], "O60": [10.15, 0.65, 4.17], "O61": [3.54, 2.92, 1.36], "O62": [8.13, 1.91, 5.16], "O63": [8.53, 8.11, 0.65], "O64": [0.98, 4.48, 7.48], "O65": [10.07, 4.85, 4.65], "O66": [2.24, 0.46, 0.18], "O67": [4.96, 10.26, 4.51], "O68": [8.47, 1.17, 1.51], "O69": [6.98, 4.56, 4.82], "O70": [6.47, 6.74, 0.97], "O71": [3.47, 0.06, 7.75], "O72": [7.61, 5.84, 9.54], "O73": [6.65, 9.45, 1.67], "O74": [9.95, 10.44, 10.28], "O75": [6.72, 7.32, 6.18], "O76": [9.02, 9.45, 6.33], "O77": [9.4, 4.67, 1.2], "O78": [1.54, 4.07, 2.99], "O79": [4.29, 4.69, 4.03], "O80": [7.11, 3.31, 0.3], "O81": [9.12, 1.01, 7.67], "O82": [9.45, 2.94, 2.91], "O83": [1.84, 4.65, 10.42], "O84": [4.72, 1.17, 9.65], "O85": [0.08, 2.43, 6.05], "O86": [3.9, 8.13, 6.25], "O87": [7.34, 0.18, 9.45], "O88": [1.24, 8.59, 7.5], "O89": [9.44, 2.98, 9.72], "O90": [2.2, 10.16, 5.4], "O91": [4.61, 0.6, 1.73], "O92": [6.28, 2.67, 7.94], "O93": [7.46, 10.18, 4.02], "O94": [10.21, 6.29, 9.2], "O95": [5.47, 7.4, 3.31], "O96": [2.14, 5.79, 5.45], "O97": [2.59, 8.63, 3.02], "O98": [5.09, 2.52, 5.4], "O99": [3.23, 5.92, 1.98], "O100": [0.41, 8.31, 4.65], "O101": [2.06, 1.15, 3.04], "O102": [4.9, 5.28, 10.12], "O103": [0.18, 9.35, 2.34], "O104": [5.09, 5.05, 6.88], "O105": [9.89, 6.76, 6.63], "Cl106": [1.5, 5.94, 0.87]}}, "gap_in_hse06_ev": 5.34, "gap_in_r2scan_ev": 4.27, "levels": [{"charges": "+1/0", "above_valence_edge_in_hse06_ev": 1.35, "below_conduction_edge_in_hse06_ev": 3.99, "above_valence_edge_in_r2scan_ev": 0.31, "notes_on_hse06": ["Here the spin changes on the atoms beside the Cl, and hardly on the Cl itself."]}, {"charges": "0/−1", "above_valence_edge_in_hse06_ev": 0.89, "below_conduction_edge_in_hse06_ev": 4.45, "above_valence_edge_in_r2scan_ev": 0.1, "notes_on_hse06": ["Here the spin changes on the atoms beside the Cl, and hardly on the Cl itself."]}, {"charges": "+1/−1", "above_valence_edge_in_hse06_ev": 1.12, "below_conduction_edge_in_hse06_ev": 4.22, "above_valence_edge_in_r2scan_ev": 0.21}], "vertical_levels": [{"from_charge": "+1", "to_charge": "0", "above_valence_edge_in_hse06_ev": 5.02, "below_conduction_edge_in_hse06_ev": 0.32}, {"from_charge": "0", "to_charge": "−1", "above_valence_edge_in_hse06_ev": 3.34, "below_conduction_edge_in_hse06_ev": 2.0}], "u_by_charge_in_hse06_ev": {"0": -0.46}, "states_in_hse06": [{"charge": "+1", "unpaired_electrons": 0, "carriers": "on or beside the defect", "lowest_of_the_charges_tried_at_fermi_levels": "below 1.12 eV", "formation_energy_in_hse06_ev": 0.77, "formation_energy_in_r2scan_ev": 1.45, "correction_included_in_hse06_ev": 0.43, "bonds_of_the_added_Cl": "O at 1.65, Mg at 2.47, Al at 2.64 Å", "new_bonds_between_anions": ["O94–Cl106 at 1.65 Å"], "other_minima": [{"uncorrected_energy_over_this_in_hse06_ev": 0.67, "unpaired_electrons": 2, "carriers": "some trapped elsewhere in the film"}], "unpaired_electrons_tried_in_either_method": [0, 2], "starts": {"HSE06": 2, "r²SCAN": 34}, "largest_force_ev_per_angstrom": 0.026, "relaxed_positions_of_atoms_that_moved_over_0.15_angstrom": {"Al2": [0.24, 5.35, 6.11], "Al4": [9.65, 1.08, 5.81], "Al6": [8.14, 6.61, 7.51], "Al7": [5.63, 3.46, 3.79], "Al10": [2.78, 4.57, 4.72], "Al16": [5.83, 5.72, 5.7], "Al17": [2.81, 4.16, 2.2], "Al18": [4.58, 6.9, 9.91], "Al19": [9.95, 4.73, 2.98], "Al20": [4.82, 6.09, 2.98], "Al24": [8.2, 9.96, 7.95], "Al25": [4.54, 3.22, 6.88], "Al27": [6.73, 4.94, 0.93], "Al29": [1.56, 2.88, 7.14], "Mg31": [8.21, 3.87, 5.58], "Mg32": [3.34, 6.32, 6.89], "Mg33": [9.45, 6.37, 0.66], "Mg35": [4.87, 9.58, 0.56], "Mg36": [-0.99, 4.51, 8.75], "Mg39": [3.52, 4.43, 9.51], "Mg40": [4.02, 8.63, 4.38], "Mg41": [5.48, 2.26, 0.92], "Mg42": [0.68, 2.34, 3.89], "Mg43": [6.55, 4.34, 8.69], "Mg45": [3.51, 1.42, 4.61], "O46": [8.0, 4.8, 7.31], "O48": [6.35, 2.13, 2.86], "O50": [3.17, 6.37, 8.9], "O51": [5.69, 4.7, 2.35], "O53": [4.01, 7.86, 0.61], "O54": [0.04, 6.31, 2.38], "O55": [2.88, 3.26, 5.93], "O56": [3.31, 2.97, 8.28], "O57": [8.17, 8.25, 8.34], "O61": [3.8, 3.53, 3.52], "O62": [8.26, 1.99, 5.1], "O64": [0.5, 4.27, 7.49], "O65": [9.69, 4.84, 4.74], "O69": [6.67, 4.59, 4.73], "O72": [8.05, 6.05, 9.39], "O75": [6.81, 7.15, 6.27], "O77": [8.57, 4.77, 1.48], "O78": [1.43, 4.16, 3.34], "O79": [4.28, 5.8, 4.68], "O81": [9.17, 1.18, 7.6], "O82": [9.56, 2.94, 2.71], "O83": [3.17, 3.18, 11.39], "O85": [0.58, 2.15, 5.87], "O88": [1.34, 8.47, 7.5], "O89": [9.48, 2.98, 9.91], "O90": [2.33, 10.06, 5.32], "O91": [4.5, 0.7, 1.79], "O92": [5.96, 2.67, 7.88], "O94": [10.74, 5.78, 9.8], "O95": [5.57, 7.63, 3.29], "O96": [1.88, 5.75, 5.7], "O102": [5.24, 5.22, 10.06], "O104": [4.95, 5.01, 7.08], "O105": [9.78, 6.76, 6.77], "Cl106": [1.32, 4.44, 0.04]}}, {"charge": "0", "unpaired_electrons": 1, "carriers": "on or beside the defect", "formation_energy_in_hse06_ev": 2.12, "formation_energy_in_r2scan_ev": 1.76, "bonds_of_the_added_Cl": "Al at 2.42, Mg at 2.45, Mg at 2.86 Å", "atoms_with_most_spin": [{"atom": "O94", "spin": 0.78, "from_the_added_atom_angstrom": 2.4, "bonds": "Mg at 1.97, Mg at 1.98, Mg at 2.01 Å"}, {"atom": "Cl106", "spin": 0.15}], "other_minima": [{"uncorrected_energy_over_this_in_hse06_ev": 0.22, "unpaired_electrons": 1}], "unpaired_electrons_tried_in_either_method": [1], "starts": {"HSE06": 2, "r²SCAN": 30}, "largest_force_ev_per_angstrom": 0.024, "relaxed_positions_of_atoms_that_moved_over_0.15_angstrom": {"Al2": [0.24, 5.36, 6.09], "Al4": [9.65, 1.08, 5.81], "Al6": [8.11, 6.57, 7.52], "Al7": [5.63, 3.47, 3.78], "Al10": [2.78, 4.59, 4.66], "Al16": [5.82, 5.73, 5.69], "Al17": [2.79, 4.13, 2.11], "Al18": [4.54, 6.91, 9.91], "Al19": [9.99, 4.74, 2.95], "Al20": [4.84, 6.09, 2.96], "Al24": [8.2, 9.94, 7.94], "Al25": [4.55, 3.24, 6.88], "Al27": [6.74, 4.97, 0.87], "Al29": [1.58, 2.88, 7.13], "Mg31": [8.23, 3.87, 5.56], "Mg32": [3.32, 6.31, 6.87], "Mg33": [9.67, 6.47, 0.67], "Mg36": [-0.9, 4.49, 8.74], "Mg39": [3.4, 4.42, 9.58], "Mg41": [5.44, 2.28, 0.93], "Mg42": [0.68, 2.35, 3.88], "Mg43": [6.53, 4.4, 8.66], "Mg45": [3.53, 1.45, 4.6], "O46": [8.1, 4.76, 7.29], "O48": [6.32, 2.11, 2.86], "O50": [3.15, 6.41, 8.86], "O51": [5.76, 4.72, 2.36], "O53": [3.96, 7.85, 0.63], "O54": [0.09, 6.35, 2.46], "O55": [2.89, 3.29, 5.91], "O56": [3.31, 2.98, 8.28], "O57": [8.17, 8.23, 8.36], "O61": [3.8, 3.55, 3.49], "O62": [8.26, 1.99, 5.09], "O64": [0.56, 4.29, 7.46], "O65": [9.72, 4.81, 4.71], "O69": [6.67, 4.59, 4.74], "O72": [7.66, 6.01, 9.28], "O75": [6.78, 7.16, 6.29], "O77": [8.64, 4.84, 1.38], "O78": [1.44, 4.14, 3.32], "O79": [4.29, 5.81, 4.67], "O81": [9.19, 1.15, 7.6], "O82": [9.53, 2.96, 2.7], "O83": [3.38, 3.09, 11.42], "O85": [0.59, 2.14, 5.86], "O87": [7.39, 0.3, 9.38], "O89": [9.49, 2.96, 9.89], "O90": [2.34, 10.1, 5.31], "O92": [5.97, 2.69, 7.87], "O94": [10.3, 6.24, 9.36], "O95": [5.6, 7.63, 3.31], "O96": [1.88, 5.77, 5.65], "O99": [3.24, 5.88, 2.15], "O102": [5.15, 5.22, 10.09], "O104": [4.96, 5.03, 7.07], "O105": [9.72, 6.77, 6.66], "Cl106": [1.31, 4.55, 0.25]}}, {"charge": "−1", "unpaired_electrons": 0, "lowest_of_the_charges_tried_at_fermi_levels": "above 1.12 eV", "formation_energy_in_hse06_ev": 3.01, "formation_energy_in_r2scan_ev": 1.87, "correction_included_in_hse06_ev": -0.03, "bonds_of_the_added_Cl": "Al at 2.34, Mg at 2.46, Mg at 2.69, Mg at 2.83 Å", "unpaired_electrons_tried_in_either_method": [0], "starts": {"HSE06": 1, "r²SCAN": 17}, "largest_force_ev_per_angstrom": 0.038, "relaxed_positions_of_atoms_that_moved_over_0.15_angstrom": {"Al2": [0.32, 5.37, 6.07], "Al4": [9.66, 1.07, 5.84], "Al6": [8.68, 6.47, 8.05], "Al7": [5.71, 3.5, 3.8], "Al10": [2.85, 4.58, 4.63], "Al16": [5.84, 5.81, 5.65], "Al17": [2.83, 4.09, 2.1], "Al19": [9.99, 4.74, 2.95], "Al20": [4.92, 6.1, 2.87], "Al22": [7.06, 7.92, 2.22], "Al25": [4.61, 3.26, 6.87], "Al27": [6.81, 5.02, 0.79], "Al29": [1.66, 2.86, 7.12], "Mg31": [8.29, 3.9, 5.7], "Mg32": [3.33, 6.31, 6.89], "Mg33": [9.74, 6.46, 0.6], "Mg36": [-0.53, 4.37, 8.88], "Mg39": [3.41, 4.4, 9.57], "Mg41": [5.47, 2.33, 0.99], "Mg43": [6.65, 4.38, 8.69], "Mg45": [3.56, 1.47, 4.6], "O46": [8.34, 4.74, 7.52], "O48": [6.39, 2.11, 2.89], "O50": [3.09, 6.38, 8.86], "O51": [5.86, 4.7, 2.35], "O54": [0.12, 6.35, 2.47], "O55": [2.94, 3.26, 5.87], "O56": [3.35, 2.96, 8.25], "O57": [8.14, 8.18, 8.42], "O61": [3.86, 3.5, 3.46], "O62": [8.28, 2.01, 5.15], "O64": [0.76, 4.34, 7.45], "O65": [9.78, 4.76, 4.73], "O69": [6.74, 4.59, 4.81], "O72": [7.55, 5.98, 9.53], "O77": [8.71, 4.84, 1.4], "O78": [1.49, 4.12, 3.32], "O79": [4.35, 5.77, 4.58], "O82": [9.54, 2.95, 2.73], "O83": [3.42, 3.05, 11.4], "O85": [0.6, 2.14, 5.91], "O89": [9.56, 2.88, 9.96], "O90": [2.34, 10.12, 5.3], "O92": [6.02, 2.7, 7.89], "O95": [5.58, 7.68, 3.29], "O96": [1.95, 5.77, 5.59], "O98": [5.24, 2.51, 5.36], "O99": [3.3, 5.85, 2.1], "O102": [5.11, 5.22, 10.1], "O104": [4.98, 5.04, 7.04], "Cl106": [1.34, 4.52, 0.33]}}]}